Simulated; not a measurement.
{"formula": "Ba3LaAl8", "space_group": "R3m", "property": "plasma frequency and Fermi velocity", "method": {"name": "r²SCAN", "program": "The DFT code and BoltzTraP2 26.3.1", "known_error": "In our tests on 28 metals, its plasma frequencies missed the measured ones by 13% in the median and were mostly too high, most of all in the magnets Fe and FeSn, at 1.7 and 2.6 times the measured."}, "notes": ["BoltzTraP2 interpolated the bands from 512 irreducible k-points. The sums over the Fermi surface are at 300 K, without spin–orbit coupling. The plasma frequency is Drude's, unscreened. All electrons are taken to have one mean free path λ, which isn't calculated. Correlations that make electrons heavier are left out."], "values": {"plasma_frequency_eV": 4.05, "rms_fermi_velocity_1e5_m_per_s": 6.34, "resistivity_times_mean_free_path_1e-16_ohm_m2": 19.9, "lowest_plasma_frequency_eV": 3.69, "highest_plasma_frequency_eV": 4.22, "resistivity_times_mean_free_path_along_best_axis_1e-16_ohm_m2": 18.4, "resistivity_times_mean_free_path_along_worst_axis_1e-16_ohm_m2": 23.9}, "structure": {"cell": {"a": 5.944, "c": 29.032}, "sites": [["Ba", "3a", 0, 0, 0], ["Ba", "3a", 0, 0, 0.1238], ["Ba", "3a", 0, 0, 0.498], ["La", "3a", 0, 0, 0.6233], ["Al", "3a", 0, 0, 0.3114], ["Al", "3a", 0, 0, 0.8105], ["Al", "9b", 0.166, 0.834, 0.897], ["Al", "9b", 0.1687, 0.8313, 0.3924]], "relaxed_in": "r²SCAN", "starting_structure": "a calculated one from the Alexandria database"}, "ground_state": {"method": "r²SCAN", "program": "dft", "energy_above_hull_meV_per_atom": 58, "magnetic_order": "none"}, "notes_on_the_results": {"notes": ["The plasma frequency is 4.22 eV in the ab plane and 3.69 along c, with a root mean square of 4.05. On their own k-mesh, these sums have 0.39 states per eV and atom at the Fermi level.", "The resistivity times λ is 18.4 × 10⁻¹⁶ Ω m² in the ab plane and 23.9 along c, with a harmonic mean of 19.9."]}, "run_times": {"this_property": ["r²SCAN single point with band energies, 7 runs (12 atoms, 196 k-points): from 5 s (bands at 35 k-points) to 23 s (bands at 320 k-points) on 16 vCPUs (AMD EPYC), summing to 2.0 min.", "BoltzTraP2, band interpolation and Boltzmann transport, 4 runs (12 atoms, 7 bands): from 4 s (35 irreducible k-points) to 7 s (512 irreducible k-points) on 4 vCPUs (AMD EPYC), summing to 21 s.", "Together these used 34 vCPU-minutes."]}}